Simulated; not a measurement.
{"formula": "KH2PO4", "space_group": "P-1", "property": "lattice thermal conductivity", "of": {"temperature_K": 300}, "method": {"name": "harmonic phonons by finite displacements in r²SCAN", "program": "Our DFT code for the forces and phonopy 4.13 for the interpolation, with our own scripts for the force constants and sums", "known_error": "In our tests of r²SCAN, 11 of 136 crystals with a measured structure had an imaginary mode, and in 7 crystals whose lowest mode was at 20i to 73i cm⁻¹, VASP's lay within 9 cm⁻¹ of it."}, "notes": ["The remaining notes are on the crystal's structure and ground state.", "The gap in r²SCAN is typically 20 to 30% too narrow, by our tests."], "caution": "Some of these results are doubtful; see the notes after them.", "values": {"conductivity_W_per_m_K": null}, "structure": {"cell": {"a": 7.127, "b": 7.342, "c": 7.441, "alpha": 88.03, "beta": 86.87, "gamma": 87.86}, "sites": [["K", "2i", 0.0704, 0.3204, 0.6922], ["K", "2i", 0.3576, 0.252, 0.2044], ["H", "1a", 0, 0, 0], ["H", "1h", 0.5, 0.5, 0.5], ["H", "2i", 0.2715, 0.6287, 0.0058], ["H", "2i", 0.2812, 0.9161, 0.5165], ["H", "2i", 0.3535, 0.066, 0.7987], ["P", "2i", 0.1153, 0.7762, 0.7939], ["P", "2i", 0.4263, 0.7464, 0.3036], ["O", "2i", 0.0072, 0.6909, 0.6539], ["O", "2i", 0.0108, 0.1545, 0.0449], ["O", "2i", 0.239, 0.9311, 0.7147], ["O", "2i", 0.2529, 0.6201, 0.8735], ["O", "2i", 0.3052, 0.6192, 0.2126], ["O", "2i", 0.3111, 0.9159, 0.3796], ["O", "2i", 0.4324, 0.1684, 0.8433], ["O", "2i", 0.4635, 0.3455, 0.5441]], "relaxed_in": "r²SCAN", "starting_structure": "a calculated one from the Materials Project"}, "ground_state": {"method": "r²SCAN", "program": "our DFT code", "energy_above_hull_meV_per_atom": 7, "magnetic_order": "none"}, "notes_on_the_results": {"notes": ["No conductivity was calculated, since the Boltzmann equation needs every phonon to be real.", "There are imaginary modes at 8 of the 8 wavevectors that were calculated. The lowest calculated mode is 518i cm⁻¹ at Γ. It has 62% of its kinetic energy on H, 20% on O and 18% on P. H moves furthest. So the crystal would distort at 0 K, unless zero-point motion prevents it. Heat can make such a structure stable, which harmonic phonons can't show.", "The remaining notes are on the crystal's structure and ground state.", "The crystal lies 7 meV per atom above another structure of this formula, a measured one (COD 1008175) in space group Fdd2."]}, "run_times": {"this_property": ["Our DFT code, r²SCAN single point, 452 runs: from 4 s (32 atoms, 32 k-points) to 49 s (64 atoms, 16 k-points) on 16 vCPUs, summing to 2.7 h.", "Our DFT code, r²SCAN DFPT permittivity and Born charges with their ground state (32 atoms, 36 k-points, further k-points of its own for the field's response): 25 s on 16 vCPUs (Intel Xeon).", "phonopy, phonon spectrum and thermal properties from given force constants (32 atoms): 18 s on 4 vCPUs (AMD EPYC).", "phonopy, phonon density of states from given force constants (32 atoms): 6 s on 4 vCPUs (AMD EPYC).", "Together these used 44 vCPU-hours."]}}